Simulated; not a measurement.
{"film": "amorphous Ga₂O₃", "gas": "H₂O", "method": "Plane-wave PAW DFT in VASP 6.6.1, at Γ, in fixed periodic cells with one neutral molecule or atom of the gas. The learned potential PET-MAD-S 1.6, with D3, proposed the sites and paths, and chose the optimiser's steps. Any structure here was then relaxed on r²SCAN+rVV10's own forces, with a cutoff of 400 eV and VASP's standard PAW datasets for most non-metals. Those settings also gave the vibrations, and leave multiple bonds such as N₂'s about 1% too long. Energies are single points at those structures, with more accurate datasets and a cutoff of 600 eV, in r²SCAN+rVV10, rev-vdW-DF2, PBE0-D3(BJ) and r²SCAN. The last lacks long-range dispersion, and any of them may prefer another site or path than the first's. Spin is assumed to be absent. Energies have no zero-point or thermal term, unless they say so.", "cells": "The film is modelled by 6 periodic cells, with no surface, which were chosen from 8 for a low energy and a wide gap. First the learned potential PET-MAD-S 1.6 quenched them from the melt at a median of about 50 K/ps, with springs to keep hot anions from pairing. r²SCAN, in an earlier build of our DFT code, then aged each by keeping whichever of over 100 local disturbances lowered it, and r²SCAN+rVV10 relaxed it to zero stress. This case tried 5 of them, with their atoms relaxed again in VASP.", "check_against_measurements": "This case has no verdict of its own. r²SCAN+rVV10's medians, with zero-point energy, were compared with measurements by marks that were set beforehand. For He, Ne, H₂, O₂, Ar and N₂ in plain, melt-quenched amorphous SiO₂ they're 0.07 eV from silica glass's heats of solution on average, and five bind too strongly. That passes the mark of 0.1 eV, but is 64% of their mean size, so it shows little more than that they're small. SiO₂ of ordinary density that was built by bond switching does the same.", "known_errors": "These are in r²SCAN+rVV10, with percentages of the values' mean size. A case's cells scatter by 0.12 eV (33%) on average, as a standard deviation, so a median of five is itself rough. In cells of 22 films, nearly all of light elements, eight k-points, relaxing at the final settings, or single points in a second code (our DFT code) each moved the value by at most 0.006 eV (under 2%) on average, as did eight copies of the cell with one molecule, in the learned potential. A harder search from another seed found a site more than 0.05 eV lower in 1 of 30 cells, by 0.38 eV (57% of that one).", "film_alone": {"atoms_in_a_cell": {"Ga": 42, "O": 63}, "density_g_per_cm3": 5.38, "median_gap_at_Γ_eV": {"r²SCAN+rVV10": 2.44, "rev-vdW-DF2": 1.9, "PBE0-D3(BJ)": 4.38, "r²SCAN": 2.48}}, "definitions": "A cell's energy of solution is that of moving one molecule or atom from the vacuum to the lowest site found in that cell, and is negative where it binds. The gas has to stay whole, with no new covalent bond, though it may bind to a metal's ion, and H₂O, NH₃, HF and H₂ to any cation. The potential relaxed it from dozens of starts in each cell, and r²SCAN+rVV10 from the lowest few of those. A real film also has rare sites that cells so small lack, which could hold the first of a gas more tightly. The gas's vibrations are harmonic, with the film held. One whose force constant is negative or under 0.05 eV/Å² is listed as soft, and is raised to that wherever it's used. The film's strain energy is that of its atoms as they stand, with the gas taken away, minus the relaxed film's. Two of the film's atoms count as bonded up to 0.33 Å beyond their covalent radii's sum, but not a metal to a metal, Si or Ge, nor two cations that only share an edge. A bond is listed as broken or made only if their distance also changes by more than 0.5 Å.", "cells_with_a_value": 5, "doubts": ["Some of these results are doubtful; see the notes after them."], "free_gas_in_r²SCAN+rVV10": {"bonds_Å": [0.964, 0.965], "wavenumbers_per_cm": [1610, 3790, 3910]}, "median_energy_of_solution_eV": {"r²SCAN+rVV10": -0.87, "rev-vdW-DF2": -0.65, "PBE0-D3(BJ)": -0.73, "r²SCAN": -0.59}, "methods_with_dispersion_agree": {"on_the_sign": true, "spread_eV": 0.22, "as_a_percent_of_r²SCAN+rVV10's": 25}, "r²SCAN+rVV10's_median_with_the_gas's_zero-point_energy_eV": -0.75, "by_cell": {"cell 1": {"energy_above_the_free_gas_eV": {"r²SCAN+rVV10": -1.02, "rev-vdW-DF2": -0.81, "PBE0-D3(BJ)": -0.93, "r²SCAN": -0.76}, "r²SCAN+rVV10": {"zero-point_energy_above_the_free_gas's_eV": 0.09, "gas's_wavenumbers_per_cm": [230, 320, 480, 820, 1000, 1250, 1570, 1840, 3220], "gas's_bonds_Å": [0.994, 1.075], "nearest_contacts_Å": "H···O 1.43, H···O 1.73, O···Ga 1.93, H···Ga 2.53, H···O 2.53, H···O 2.64", "gas's_Bader_charge": 0.01, "from_its_centre_to_the_untouched_film's_nearest_atom_Å": 2.59, "film's_largest_move_Å": "Ga 1.12", "film's_strain_energy_eV": 1.38, "film's_bonds_changed": {"broken": {"Ga–O": 1}}, "gas's_atoms_from_its_centre_Å": "O 0.04 -0.03 0.04; H 0.29 0.85 -0.33; H -0.91 -0.35 -0.34", "film's_atoms_within_4_Å_of_that_centre": "Ga 1.46 -1.22 -0.50; O -2.25 -0.67 -0.71; O 1.15 2.07 -1.21; O 0.59 -1.68 -2.05; O 0.93 2.17 1.74; O 1.53 -2.54 0.71; O 3.04 -0.39 -0.84; O 2.01 -0.36 2.46; Ga -3.19 0.52 0.31; Ga -0.74 1.85 2.63; O -2.46 1.02 1.96; Ga 0.32 1.93 -2.92; O -0.77 0.10 3.46; Ga 1.04 3.38 0.28; Ga 2.85 1.30 -1.70; Ga -2.84 -2.32 -0.11; O 1.80 0.53 -3.24; Ga 0.67 -0.92 3.59; Ga 0.37 -0.88 -3.71; Ga -0.33 -3.29 -2.07; O -1.54 -3.52 -0.70; Ga 2.59 1.54 2.57; O -3.04 -1.86 1.71; O -0.65 0.62 -3.87"}}, "cell 2": {"energy_above_the_free_gas_eV": {"r²SCAN+rVV10": -0.87, "rev-vdW-DF2": -0.65, "PBE0-D3(BJ)": -0.73, "r²SCAN": -0.59}, "r²SCAN+rVV10": {"zero-point_energy_above_the_free_gas's_eV": 0.12, "gas's_wavenumbers_per_cm": [230, 290, 300, 620, 720, 880, 1660, 3180, 3400], "gas's_bonds_Å": [0.988, 0.996], "nearest_contacts_Å": "H···O 1.68, H···O 1.84, O···Ga 2.29, H···Ga 2.51, O···Ga 2.56, H···O 2.57", "gas's_Bader_charge": -0.01, "from_its_centre_to_the_untouched_film's_nearest_atom_Å": 2.3, "film's_largest_move_Å": "O 0.49", "film's_strain_energy_eV": 0.55, "film's_bonds_changed": "none", "gas's_atoms_from_its_centre_Å": "O -0.03 -0.04 -0.04; H -0.39 0.58 0.65; H 0.94 0.07 0.06", "film's_atoms_within_4_Å_of_that_centre": "Ga -1.03 -2.08 0.30; Ga -1.52 -0.13 -2.13; O -0.98 1.63 1.82; O 2.60 0.70 0.56; O 0.17 0.67 -2.69; O 0.75 -2.66 0.32; O -1.59 -1.33 1.88; O -2.15 -1.48 -1.01; Ga -0.28 2.36 -2.01; O -2.03 1.67 -1.76; O 0.51 3.08 -0.56; Ga -2.38 0.33 2.15; O 1.22 -1.48 2.69; O 2.52 -1.27 -1.74; O -3.23 0.61 0.49; O 0.22 -2.10 -2.60; Ga -0.50 3.25 0.95; Ga 1.43 -2.82 -1.36; Ga 1.29 -0.65 -3.15; Ga 0.06 1.71 3.46; Ga -0.56 -1.65 3.45; Ga 3.68 0.25 -1.21; O 1.33 2.95 2.20; Ga 2.86 2.41 1.27; Ga 3.62 -0.56 1.51"}}, "cell 3": {"energy_above_the_free_gas_eV": {"r²SCAN+rVV10": -1.01, "rev-vdW-DF2": -0.79, "PBE0-D3(BJ)": -0.82, "r²SCAN": -0.72}, "r²SCAN+rVV10": {"zero-point_energy_above_the_free_gas's_eV": 0.07, "gas's_wavenumbers_per_cm": [330, 370, 540, 1010, 1250, 1280, 1570, 1880, 2200], "gas's_bonds_Å": [1.055, 1.064], "nearest_contacts_Å": "H···O 1.38, H···O 1.42, O···Ga 1.99, O···Ga 2.38, H···O 2.42, H···O 2.47", "gas's_Bader_charge": -0.02, "from_its_centre_to_the_untouched_film's_nearest_atom_Å": 1.92, "film's_largest_move_Å": "O 0.74", "film's_strain_energy_eV": 1.08, "film's_bonds_changed": "none", "gas's_atoms_from_its_centre_Å": "O 0.00 0.05 -0.04; H -0.83 -0.37 0.48; H 0.88 -0.46 0.21", "film's_atoms_within_4_Å_of_that_centre": "Ga 0.22 1.88 0.73; O -1.88 -0.89 1.19; O 2.04 -1.26 0.41; Ga 0.50 0.81 -2.24; O -0.11 2.24 -1.29; O -0.41 -2.61 -0.31; O 2.08 1.70 0.40; O 0.79 1.02 2.44; Ga -1.33 -1.85 -1.73; O -0.31 -0.77 -2.79; O -1.61 2.49 0.68; Ga 1.44 -2.86 -0.17; O 2.36 0.75 -2.09; Ga -1.39 -2.67 1.33; O 0.01 -2.13 2.61; Ga 0.36 -0.48 3.35; Ga -1.99 2.65 -1.19; Ga -3.27 0.12 1.66; O -3.13 -1.55 -1.34; Ga 2.69 1.58 2.11; Ga 2.68 2.45 -1.15; O -2.99 1.32 -2.14; Ga 3.78 -0.87 0.70"}}, "cell 4": {"energy_above_the_free_gas_eV": {"r²SCAN+rVV10": -0.45, "rev-vdW-DF2": -0.23, "PBE0-D3(BJ)": -0.3, "r²SCAN": -0.16}, "r²SCAN+rVV10": {"zero-point_energy_above_the_free_gas's_eV": 0.12, "gas's_wavenumbers_per_cm": [220, 280, 290, 600, 690, 780, 1610, 3330, 3390], "gas's_bonds_Å": [0.986, 0.986], "nearest_contacts_Å": "H···O 1.68, H···O 1.78, H···O 2.38, O···Ga 2.51, O···Ga 2.55, O···O 2.57", "gas's_Bader_charge": -0.03, "from_its_centre_to_the_untouched_film's_nearest_atom_Å": 2.24, "film's_largest_move_Å": "O 0.43", "film's_strain_energy_eV": 0.57, "film's_bonds_changed": "none", "gas's_atoms_from_its_centre_Å": "O 0.02 0.06 0.02; H -0.69 -0.15 -0.63; H 0.41 -0.79 0.33", "film's_atoms_within_4_Å_of_that_centre": "Ga -0.61 2.21 1.13; O 1.30 -1.76 1.37; Ga 1.97 1.59 -0.57; O -1.14 -0.35 -2.35; O 0.45 2.57 -0.33; O -1.48 0.96 2.15; O 2.04 0.30 -1.90; O 2.48 1.11 1.12; O -3.00 -0.34 -0.05; Ga 0.56 0.14 -3.04; Ga 1.99 -0.17 2.40; O -1.49 -2.77 -0.72; Ga -0.12 -2.08 2.49; O -1.90 -1.85 2.13; Ga -2.89 -0.24 1.83; O 0.42 -0.44 3.40; O -2.15 2.40 -1.34; Ga -0.96 -2.27 -2.56; O -0.28 1.93 -3.15; Ga -2.12 1.19 -2.82; Ga -0.41 3.37 -1.74; O 0.64 2.97 2.35; O 0.76 -1.80 -3.37; Ga -3.17 -2.35 0.05; Ga 3.42 -0.92 -1.79"}}, "cell 5": {"energy_above_the_free_gas_eV": {"r²SCAN+rVV10": -0.49, "rev-vdW-DF2": -0.13, "PBE0-D3(BJ)": -0.47, "r²SCAN": -0.23}, "r²SCAN+rVV10": {"zero-point_energy_above_the_free_gas's_eV": 0.12, "gas's_wavenumbers_per_cm": [230, 430, 530, 880, 960, 1150, 1600, 2650, 2780], "gas's_bonds_Å": [1.015, 1.017], "nearest_contacts_Å": "H···O 1.45, H···O 1.45, O···Ga 1.90, H···Ga 2.48, H···Ga 2.52, H···O 2.54", "gas's_Bader_charge": -0.01, "from_its_centre_to_the_untouched_film's_nearest_atom_Å": 2.24, "film's_largest_move_Å": "Ga 0.87", "film's_strain_energy_eV": 1.17, "film's_bonds_changed": {"broken": {"Ga–O": 1}}, "gas's_atoms_from_its_centre_Å": "O -0.03 -0.02 0.05; H -0.50 0.19 -0.83; H 0.98 0.10 0.02", "film's_atoms_within_4_Å_of_that_centre": "Ga -0.40 -1.47 1.23; O 2.41 0.09 0.27; O -1.38 0.56 -1.92; O 0.64 -0.57 2.50; O -2.31 0.97 1.06; O -0.48 -2.18 -1.76; Ga -2.80 1.10 -0.71; O 0.37 -3.02 0.75; O -2.21 -1.66 1.51; Ga 2.44 -0.62 2.06; Ga -2.00 -1.28 -2.23; O 1.00 0.17 -3.15; O 2.02 2.01 1.84; Ga -0.26 1.56 -3.02; Ga 2.85 1.95 0.14; O -0.97 3.29 0.60; Ga 3.14 -1.42 -0.55; Ga 0.99 -1.74 -2.93; O -3.33 -0.71 -1.10; Ga 0.72 3.34 1.41; Ga -1.89 2.49 2.05; Ga 0.00 0.92 3.65; O -0.04 3.17 -2.15; Ga -0.29 -3.77 -0.74; Ga -2.97 -0.18 2.45; O -0.24 2.56 2.88; O 2.56 -2.15 -2.06; O 1.85 3.52 -0.18"}}}, "notes_on_the_results": {"doubts": ["The gas broke up or bonded to the film in 366 of the learned potential's 886 relaxations to a site. Those runs are left out. Many starts force it into tight places, so that share isn't a likelihood. Such a reaction could hold it more tightly, or carry it through in another form.", "In cell 5, 1 of r²SCAN+rVV10's relaxations to a site didn't converge, so a lower site may have been missed."]}, "run_times": ["r²SCAN+rVV10 relaxation and vibrations of the free gas, in VASP (3 atoms): 507 s on 16 vCPUs (Intel Xeon).", "single points in r²SCAN+rVV10, then rev-vdW-DF2, then r²SCAN, then PBE0-D3(BJ), in VASP, 12 runs (3 to 108 atoms): 158 to 4,258 s each on 16 vCPUs (AMD EPYC, Intel Xeon).", "r²SCAN+rVV10 relaxation of the film alone, in VASP, 11 runs (105 atoms): 362 to 1,188 s each on 16 vCPUs (AMD EPYC, Intel Xeon).", "the search for sites and paths with the learned potential PET-MAD-S 1.6, 5 runs (108 atoms): 2,101 to 3,378 s each on 16 vCPUs (AMD EPYC).", "r²SCAN+rVV10 relaxation of the gas at a site, in VASP, 12 runs (108 atoms): 273 to 1,174 s each on 16 vCPUs (AMD EPYC, Intel Xeon).", "r²SCAN+rVV10 search for the saddle at a top, in VASP, 11 runs (108 atoms): 571 to 2,930 s each on 16 vCPUs (AMD EPYC, Intel Xeon).", "single points in r²SCAN+rVV10, in VASP, 6 runs (105 atoms): 616 to 1,125 s each on 16 vCPUs (AMD EPYC, Intel Xeon).", "r²SCAN+rVV10 vibrations of the gas in the held film, in VASP, 6 runs (108 atoms): 1,711 to 3,423 s each on 16 vCPUs (AMD EPYC, Intel Xeon).", "r²SCAN+rVV10 relaxations from both sides of the highest top, in VASP (108 atoms): 1,976 s on 16 vCPUs (AMD EPYC)."]}